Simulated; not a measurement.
{"formula": "MgHf4Zn", "space_group": "P4/mmm", "property": "relaxed structure and formation energy", "method": {"name": "r²SCAN", "program": "dft", "known_error": "On alloys and other crystals with few anions or none in our tests, it missed measured formation enthalpies by 0.05 eV per atom and volumes by 1.5% on average. Its competing phases and elements may have used any of our builds. Put on one zero, their energies agreed within 0.13 meV per atom in nine of ten, but about one magnetic run in fifty ended in another state."}, "notes": ["A learned potential took the relaxation's first steps, and DFT finished it. No distortion of lower symmetry was looked for, except any that an order of spins or orbitals brings, so the crystal may be unstable against one.", "The values with spin–orbit coupling rest on a further run, with no atom moved. All the others leave it out.", "The hull is built from a list of measured and predicted phases of these elements, in the same method. Most of those were relaxed by a learned potential and then loosely by DFT, which in a few left the potential's cell as it was.", "In our tests the cohesive energies of 22 transition metals missed by 0.4 eV per atom on average, and a compound carries its elements' errors in proportion.", "The states at the Fermi level are averaged over about 0.1 eV.", "A label such as Hf1 counts that element's sites, in the structure's order.", "The formation energy is relative to hcp Mg, hcp Hf and hcp Zn.", "Our list of phases has no other structure of this formula, so none was compared."], "structure": {"cell": {"a": 3.189, "c": 12.385}, "sites": [["Mg", "1a", 0, 0, 0], ["Hf", "2g", 0, 0, 0.3558], ["Hf", "2h", 0.5, 0.5, 0.1883], ["Zn", "1d", 0.5, 0.5, 0.5]], "relaxed_in": "r²SCAN", "before_relaxation": {"source": "a calculated one from the Alexandria database", "space_group": "P4/mmm", "cell": {"a": 3.2, "c": 12.442}, "sites": [["Mg", "1a", 0, 0, 0], ["Hf", "2g", 0, 0, 0.3546], ["Hf", "2h", 0.5, 0.5, 0.1876], ["Zn", "1d", 0.5, 0.5, 0.5]]}}, "values": {"formation_energy_eV_per_atom": -0.083, "energy_above_hull_meV_per_atom": 21, "cohesive_energy_eV_per_atom": 4.85, "band_gap_eV": 0.0, "states_at_fermi_level_per_eV_per_atom": 0.72, "unenhanced_sommerfeld_coefficient_mJ_per_K2_per_mol_of_atoms": 1.71, "density_g_per_cm3": 10.6, "volume_Å3_per_atom": 20.99, "magnetic_order": "none", "formation_energy_with_spin_orbit_eV_per_atom": -0.082, "band_gap_with_spin_orbit_eV": 0.0, "states_at_fermi_level_with_spin_orbit_per_eV_per_atom": 0.73, "dimensions_of_bonding": 3, "is_polar": false, "nearest_neighbours_Å": {"Hf–Zn": 2.88, "Hf–Hf": 3.06, "Mg–Mg": 3.19}, "neighbours": {"Mg": "4 Mg at 3.19 Å and 8 Hf at 3.24 Å [cuboctahedron]", "Hf1": "4 Zn at 2.88 Å and 9 Hf (4 at 3.06, 4 at 3.19 and 1 at 3.57 Å)", "Hf2": "8 Hf (4 at 3.06 and 4 at 3.19 Å) and 4 Mg at 3.24 Å [cuboctahedron]", "Zn": "8 Hf at 2.88 Å and 4 Zn at 3.19 Å [distorted cuboctahedron]"}, "lowest_mixture_of_other_formulas": [{"formula": "Hf2Zn", "space_group": "I4/mmm", "share_of_atoms": 0.5, "formation_energy_eV_per_atom": -0.202, "structure_is_from": "the Materials Project"}, {"formula": "MgHf", "space_group": "P4/nmm", "share_of_atoms": 0.333, "formation_energy_eV_per_atom": -0.007, "structure_is_from": "Alexandria"}, {"formula": "Hf", "share_of_atoms": 0.167}], "energy_above_that_mixture_meV_per_atom": 21}, "notes_on_the_results": {"notes": ["No lower state came from starting with parallel or opposed spins."]}, "run_times": {"relaxation_and_ground_state": ["The learned potential PET-MAD, first guess at the structure, which DFT may not use (6 atoms): 17 s on 4 vCPUs (AMD EPYC).", "r²SCAN single point, 11 runs: from 9 s (6 atoms, 256 k-points, light settings) to 33 s (12 atoms, 128 k-points, spin-polarised, light settings) on 4 vCPUs (AMD EPYC), summing to 3.5 min.", "r²SCAN relaxation (6 atoms, 288 k-points, 4 steps): 12 s on 4 vCPUs (AMD EPYC).", "r²SCAN single point with band energies (6 atoms, 392 k-points, bands at 198 k-points): 26 s on 4 vCPUs (AMD EPYC).", "r²SCAN single point with density of states (6 atoms, 243 k-points, 1,944-point k-mesh for the density of states): 17 s on 4 vCPUs (AMD EPYC).", "r²SCAN+SOC single point with density of states (6 atoms, 243 k-points, 1,944-point k-mesh for the density of states): 27 s on 16 vCPUs (AMD EPYC).", "Together these used 26 vCPU-minutes."]}}